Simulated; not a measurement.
{"formula": "HgMn3O7", "space_group": "R-3", "property": "effective masses", "method": {"name": "r²SCAN+U without spin–orbit coupling or phonons, as the bare bands' conductivity masses, averaged over each edge's carriers at 300 K", "program": "The DFT code and BoltzTraP2 26.3.1"}, "notes": ["A carrier's mass is the harmonic mean over directions.", "The distance to the next band is the least at one k-point, among the states within 0.1 eV of the edge.", "A density-of-states mass is that of one band with both spins which would hold as many carriers.", "The moments are held in their order, which a real crystal may have lost at 300 K. Another order, even of nearly the same energy, can halve or double a heavy mass.", "These masses can depend strongly on the U, and with the same U two codes differed by a quarter in one of our tests. Real carriers in such a crystal may hop as small polarons, which are left out.", "Coordinates of k are in the reciprocal axes of the conventional cell.", "The remaining notes are on the crystal's structure and ground state.", "In our tests on oxides, the gap in r²SCAN with a U missed measured ones by 0.5 eV on average, and was about as often too wide as too narrow.", "r²SCAN+U can choose the wrong magnetic order, or give one to a crystal that really has none."], "caution": "Some of these results are doubtful; see the notes after them.", "values": {"electron_mass_mₑ": 1.9, "electron_masses_by_direction_mₑ": {"in the ab plane": 2.1, "along c": 1.5}, "electron_density_of_states_mass_mₑ": 3.3, "effective_density_of_conduction_states_at_300_K_per_cm3": 1.5e+20, "conduction_bottom_at": "near k = (0.3, 0.13, 0.07)", "distance_to_the_next_conduction_band_of_its_spin_eV": 0.11, "distance_to_the_conduction_bottom_of_the_other_spin_eV": 0.78, "hole_mass_mₑ": 10, "hole_masses_by_direction_mₑ": {"in the ab plane": 8.4, "along c": 17}, "hole_density_of_states_mass_mₑ": 11, "effective_density_of_valence_states_at_300_K_per_cm3": 9.1e+20, "valence_top_at": "near k = (0.35, 0.11, 0.92)", "distance_to_the_next_valence_band_of_its_spin_eV": 0.0, "distance_to_the_valence_top_of_the_other_spin_eV": 0.43}, "structure": {"cell": {"a": 7.576, "c": 16.209}, "sites": [["Hg", "6c", 0, 0, 0.1447], ["Mn", "18f", 0.0493, 0.2458, 0.664], ["O", "6c", 0, 0, 0.2761], ["O", "18f", 0.0441, 0.2403, 0.3934], ["O", "18f", 0.058, 0.266, 0.936]], "relaxed_in": "r²SCAN+U (U = 1.7 eV on Mn)", "starting_structure": "a guess, made by putting other elements into another crystal's structure, and relaxing or resizing it with learned potentials"}, "ground_state": {"method": "r²SCAN+U", "program": "dft", "energy_above_hull_meV_per_atom": 24, "magnetic_order": "ferromagnetic", "kind_of_order_is_decided_in_this_method": false}, "notes_on_the_results": {"notes": ["HSE06 puts the valence top at zone-boundary point k = (0.5, 0, 0.5), so the holes' masses may differ from these.", "The gap of these bands, 1.73 eV, is well under HSE06's, 2.92, but HSE06 can overstate the gaps of such compounds, so either may be the nearer.", "The remaining notes are on the crystal's structure and ground state.", "The magnetic order is undecided, since the lowest states are too close to rank with confidence.", "The gap depends on the order: in r²SCAN+U and on the same k-points, another state, with opposed spins and no net moment, has a gap that is 0.19 eV wider."], "on_the_method": {"known_error": "We have no test on magnets or on bands as narrow as its holes', whose masses depend strongly on the functional and the U, and whose real carriers often hop as small polarons."}}, "run_times": {"this_property": ["r²SCAN+U single point with band energies, 6 runs (22 atoms, 162 k-points, spin-polarised): from 8 s (bands at 2 k-points) to 2.1 min (bands at 320 k-points) on 16 vCPUs, summing to 5.8 min.", "BoltzTraP2, band interpolation and Boltzmann transport (22 atoms, 7 bands, 518 irreducible k-points): 7 s on 4 vCPUs (Intel Xeon).", "Together these used 93 vCPU-minutes."]}}